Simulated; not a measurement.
{"formula": "MgVB4", "space_group": "P6/mmm", "property": "magnetic ordering temperature, exchange couplings and magnons", "method": {"name": "r²SCAN linear response, with a classical Monte Carlo", "program": "The DFT code and UppASD 6.0.2"}, "notes": ["The spins are turned slightly, with all the electrons free to relax, and the energy is mapped on E = −Σ J e·e over pairs of unit vectors, so a positive J favours parallel spins.", "The model leaves out anisotropy, which can hold a collinear order against a small gain.", "The Curie–Weiss temperature is much rougher than an ordering temperature, and can have the wrong sign where couplings compete.", "A coupling's neighbours are the number of such pairs that an atom of its first site has, on average.", "The remaining notes are on the crystal's structure and ground state.", "A non-collinear magnetic order, of which none was calculated, may be lower.", "r²SCAN can give a metal moments that are too large, or that the real one lacks, and can choose the wrong order."], "caution": "Some of these results are doubtful; see the notes after them.", "structure": {"cell": {"a": 2.994, "c": 6.737}, "sites": [["Mg", "1a", 0, 0, 0], ["V", "1b", 0, 0, 0.5], ["B", "4h", "1/3", "2/3", 0.2694]], "relaxed_in": "r²SCAN", "starting_structure": "a calculated one, made by putting other elements into a structure from the Materials Project or the Crystallography Open Database and relaxing it with the learned potential PET-OMat"}, "values": {"neel_temperature_K": null, "mean_field_temperature_K": null, "curie_weiss_temperature_K": -465, "model_keeps_the_order": false, "magnon_bandwidth_meV": null, "mean_spins_with_what_they_induce_μB": {"V": 0.94}, "chief_couplings": [{"pair": "V–V", "distance_Å": 2.99, "neighbours": 2, "spins": "parallel", "J_meV": -33.5}, {"pair": "V–V", "distance_Å": 2.99, "neighbours": 4, "spins": "opposed", "J_meV": -24.7}, {"pair": "V–V", "distance_Å": 5.19, "neighbours": 6, "spins": "67% opposed", "J_meV": 0.9}, {"pair": "V–V", "distance_Å": 5.99, "neighbours": 2, "spins": "parallel", "J_meV": 5.6}, {"pair": "V–V", "distance_Å": 5.99, "neighbours": 4, "spins": "parallel", "J_meV": 4.1}, {"pair": "V–V", "distance_Å": 6.74, "neighbours": 2, "spins": "opposed", "J_meV": -5.0}, {"pair": "V–V", "distance_Å": 7.37, "neighbours": 8, "spins": "parallel", "J_meV": 1.3}, {"pair": "V–V", "distance_Å": 7.37, "neighbours": 4, "spins": "opposed", "J_meV": 0.7}, {"pair": "V–V", "distance_Å": 7.92, "neighbours": 12, "spins": "67% opposed", "J_meV": 1.7}, {"pair": "V–V", "distance_Å": 10.37, "neighbours": 2, "spins": "parallel", "J_meV": -2.2}, {"pair": "V–V", "distance_Å": 10.37, "neighbours": 4, "spins": "parallel", "J_meV": -1.3}]}, "ground_state": {"method": "r²SCAN", "program": "dft", "energy_above_hull_meV_per_atom": 14, "magnetic_order": "antiferromagnetic"}, "notes_on_the_results": {"notes": ["The state that began with all its spins parallel has moments of quite other sizes, and lies 41 meV per spin above this order in r²SCAN, which is far less than in the model. So its spins don't follow the model, and none of these values can be relied on.", "In this calculation it is a metal.", "All of one atom's couplings add up to: V +56.8 meV. In such a sum each counts as positive where it favours this order. The model fades them out between 12 and 24 Å, and each sum is of the faded ones, though the chief couplings are given whole. Pairs that the crystal's symmetry relates have different couplings in this order, which no Heisenberg model on a rigid lattice would give. The couplings are therefore averaged, and then add up to: V +69.0 meV. In the model, parallel spins lie 95 meV per spin above this order, with the structure held.", "Cooled in UppASD, the model ends in a spiral or canted state, 12 meV per spin below this order. That gain is 25.6% of the cooled state's energy. In that state the V–V pairs at 2.99 Å that are parallel in this order have a mean cosine of +0.45, and the V–V pairs at 5.99 Å that are parallel in this order have a mean cosine of +0.10. That is for the averaged couplings. With those that were calculated, a small turn lowers this order's energy markedly, so a canted state or another order may lie lower.", "In a classical Monte Carlo (UppASD) the cooled state orders at 155 K, against 358 K in mean field. Since that state isn't the collinear order that was calculated, neither of its temperatures is given as a value. Couplings from small turns may not hold so far from the calculated order, so they suggest only that turning some spins would lower it. Moments this small change their size as they turn, which the model leaves out, so the temperatures may be wrong by a factor of two or more.", "The response is on a k-mesh of 960 points, with a smearing of 0.1 eV.", "A metal's distant couplings converge slowly. In our test on 142 metals of up to 16 atoms, by the force theorem, a k-mesh 1.5 times as fine, with the couplings faded out by 36 Å, changed the mean-field temperature by a median 1%. It changed those stiffnesses and magnon speeds that we would give as values by a median 3%, and one in ten by over 14%, and it reversed the order's stability against small turns in 9 of the metals."]}, "run_times": {"this_property": ["r²SCAN single point (12 atoms, 200 k-points, spin-polarised, light settings): 9 s on 4 vCPUs (AMD EPYC).", "r²SCAN single point with exchange couplings (12 atoms, 960 k-points, spin-polarised): 11 min on 4 vCPUs (Intel Xeon).", "UppASD, classical Heisenberg Monte Carlo temperature scan with the model's ground state (2 spins and 1,110 couplings per cell, supercells of some thousands of spins): 10 min on 4 vCPUs (Intel Xeon).", "Together these used 87 vCPU-minutes."]}}